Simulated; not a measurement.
{"formula": "SrCuAgGe2", "space_group": "I-4m2", "property": "optical response and colour of a metal", "method": {"name": "r²SCAN", "program": "dft", "known_error": "In our tests on 21 metals, its reflectance near 633 nm missed the measured one by 4 percentage points in the median, but by 19 to 28 in copper, TiN and AuAl₂, and in an earlier test by 38 in VN."}, "notes": ["The spectrum is that of independent particles, without local fields or spin–orbit coupling. The free electrons' damping isn't calculated, but taken as 0.1 eV. The transitions between bands are smeared by 0.1 eV, and their lifetimes, which would smooth peaks and dips, are left out.", "A reflectance is a flat surface's at normal incidence, and the colour is that of its mirror reflection in daylight. They and ε are means over polarisations. The film is free-standing and has that mean ε, and the sunlight is AM1.5G. The sphere is far smaller than the wavelength, and a value for a range is a mean over photon energy. The dip is the lowest clear local minimum from 390 to 750 nm, and its place is only rough.", "r²SCAN puts the filled d bands of Cu and Ag too high, so any transitions from them begin too low, in a true metal by some tenths of an eV.", "The lowest plasmon is taken as the first energy at which ε₁ rises through zero with an ε₂ under 2, or under 5 if that zero is sharp. The strongest peak of energy loss can lie far higher. Over 8 eV ε₁ often grazes zero, so the plasmon can be many eV wide, and another zero could have counted. Its energy hasn't been tested against measurement."], "values": {"unscreened_plasma_energy_of_free_electrons_eV": 5.58, "least_unscreened_plasma_energy_over_polarisations_eV": 5.05, "polarisation_of_plasmon_and_onset": "along c", "lowest_plasmon_eV": 13.45, "interband_onset_eV": null, "reflectance_percent": {"450 nm": 41, "550 nm": 40, "633 nm": 33, "650 nm": 33}, "permittivity_at_633_nm": {"ε1": 2.6, "ε2": 7.5}, "dip_in_reflectance": {"wavelength_nm": 640, "reflectance_percent": 33}, "interband_ε2": {"0.5 eV": 22, "0.75 eV": 18, "1 eV": 11, "1.25 eV": 9.0, "1.5 eV": 7.7, "2 eV": 7.6, "3 eV": 14, "5 eV": 7.1}, "colour_CIELAB": {"L*": 68, "a*": -3, "b*": -4, "C*": 5}, "sunlight_absorbed_by_an_opaque_piece_percent": 46, "daylight_through_a_10_nm_film_percent": 41, "width_of_hyperbolic_range_eV": 0.0, "absorption_of_a_small_sphere_in_water_um2_per_um3": {"400 to 700 nm": 17, "700 to 1350 nm": 12}, "mean_interband_ε2_from_800_to_2500_nm": 13}, "structure": {"cell": {"a": 4.367, "c": 10.502}, "sites": [["Sr", "2a", 0, 0, 0], ["Cu", "2c", 0, 0.5, 0.25], ["Ag", "2d", 0, 0.5, 0.75], ["Ge", "4e", 0, 0, 0.3809]], "relaxed_in": "r²SCAN", "starting_structure": "a calculated one from the Open Quantum Materials Database"}, "ground_state": {"method": "r²SCAN", "program": "dft", "energy_above_hull_meV_per_atom": 34, "magnetic_order": "none"}, "notes_on_the_results": {"notes": ["The free electrons' plasma energy is 5.58 eV (5.1 across c and 6.5 along c). The plasmon is given for light polarised along c, where the crystal conducts best. That polarisation's ε₁ first rises through zero at 4.36 eV, but with an ε₂ of 6.0 that is too damped to count as a plasmon. The lowest zero that is sharp, or has little loss, is the plasmon at 13.45 eV.", "Up to 8 eV, the mean ε₂ of the transitions between bands has a local peak of 14 at 3.0 eV. For light polarised along c, the ε₂ of the transitions between bands is already over 1 at 0.3 eV, the lowest energy that is looked at, so no onset is given. A clear window, in which it stays under 1 just above the plasmon, is looked for only where the plasmon lies under 5 eV.", "At 633 nm, by axis, ε is 4.4 + 6.2i across c and −1.0 + 10i along c. Depending on the polarisation, it reflects 27% across c and 45% along c, a contrast of 17 points by the unrounded values.", "Between 0.5 and 5 eV, a small sphere of it in water absorbs with its most prominent peak at 1.76 eV, where its cross-section for each volume is 20 μm² per μm³ and ε is −6.5 + 8.4i for the polarisation that absorbs most. By 5 eV that cross-section has risen further, to 70. The sphere's plasmon needs ε₁ near −3.5 and a small ε₂.", "From 1.69 eV to 4.17 eV, ε₁ is negative for one polarisation and positive for another, and that is the widest of several such stretches. But to count as hyperbolic it has to be larger in size than ε₂ in both, and no such range is 0.05 eV wide. Within that stretch it comes nearest at 1.85 eV, where ε is 2.6 + 6.0i across c and −3.7 + 8.5i along c."]}, "run_times": {"this_property": ["r²SCAN single point with independent-particle optics (5 atoms, 576 k-points, 74 bands, k·p interpolation between the k-points): 52 s on 4 vCPUs (AMD EPYC)."]}}